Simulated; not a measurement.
{"subject": "Diffusion of one Sn adatom on bare NiAl(110)", "series": ["Adatoms on bare NiAl(110), in which the adatom changes", "Sn adatoms on bare faces of compounds and semiconductors, in which the substrate changes"], "substrate": "The cell has Al₃₂Ni₃₂ and one adatom, in 11.43 × 9.90 Å at 125°, and is 21.6 Å high. The slab was cut from the bulk crystal, with 4 atomic layers. The lowest 2 are held at the bulk's places. Its lattice constants are r²SCAN+rVV10's. The clean slab was relaxed in each semilocal method, also from one random shake, which found nothing lower by over 0.02 eV.", "method": {"r²SCAN+rVV10": "Plane-wave PAW in our DFT code, with a cutoff of 510 eV (the middle of a smooth one), 3 × 3 k-points centred on Γ, Gaussian smearing of 0.15 eV extrapolated to zero, and a dipole correction. Sites and saddles were run without spin, unless a test of each found a lower magnetic state. Each site and saddle is converged to 0.03 eV/Å on DFT's own forces, and each saddle's DFT curvature along its path is negative or nearly zero, unless a doubt says otherwise. Forces had an SCF tolerance of 1e-6 eV an atom, which is looser than the default. Each energy had the default, and the program's search for lower electronic states.", "rev-vdW-DF2": "Converged in the same way in the same cell, with a cutoff of 420 eV. Its points began at r²SCAN+rVV10's, and it had no search of its own for other sites or paths.", "RPBE": "Converged in the same way in the same cell, with a cutoff of 420 eV. Its points began at r²SCAN+rVV10's, and it had no search of its own for other sites or paths.", "search": "The learned potential PET-OMat-S v1.0.0, corrected to this case's 14 r²SCAN+rVV10 points, proposed the structures. From 5 unlike places it found 1 site and traced 2 paths between sites. Exchange with the surface's atoms isn't covered. Every energy here is DFT's, but which sites a saddle joins, and the stability of each point in other directions, rest on that corrected potential.", "left_out": "The energies have no zero-point or thermal part, and no spin–orbit coupling. The cell is neutral, and the surface has no defects but those named."}, "known_errors": ["Against 87 measured barriers on flat faces, mostly of metals, r²SCAN+rVV10's median error is 26% (0.08 eV), more often too high than too low, which misses our mark of 20%. Between cases that share an adatom or a substrate and differ by over 0.1 eV, it has the right order in 169 of 186 pairs, with a mean error of 47% of the mean difference. The measurements have errors too, and those of different laboratories sometimes differ severalfold. Only 9 of them aren't on metals (Ge(001), Si(001), TiO2(110), graphene), and there the median error is 31% (0.09 eV), or 26% in PBEsol.", "Against 26 measured adsorption energies of metal atoms, nearly all on metals, r²SCAN+rVV10's median error is 26% (0.53 eV; always guessing the measured median gives 15%), and it binds too strongly in 21. That misses our mark of 10%.", "A harder search from other starts, begun on another potential, was made for 19 random cases of this sort (4 slower ones, on the less symmetric faces above all, had not ended, and may do worse). It changed 1 of 18 barriers by over 0.03 eV (+0.12 eV), and 3 more had a value in only one of the searches. Rearranged structures are only met by chance, and it met one over 0.1 eV below the usual search's lowest in 4 of those cases. In one its lowest site was 0.1 eV (3%) lower.", "Thicker or wider slabs of this sort weren't tried with an adatom."], "meanings": "An adsorption energy is from the clean slab and the free atom, and is negative where the atom binds. A barrier for hopping is the highest saddle on the lowest route that was found from the adatom's lowest site to a copy of it, less that site's energy. A structure counts as rearranged, and not as a site, if an atom of the slab has left its place, or if the adatom lies over 2 Å below where it would touch the slab from above (by covalent radii).", "energies_eV": {"barrier for hopping, in the easiest direction": {"r²SCAN+rVV10": 0.311, "rev-vdW-DF2": 0.263, "RPBE": 0.245}, "barrier for hopping, in any other direction": {"r²SCAN+rVV10": 0.556, "rev-vdW-DF2": 0.502, "RPBE": 0.456}, "adsorption energy": {"r²SCAN+rVV10": -3.871, "rev-vdW-DF2": -3.689, "RPBE": -3.128}}, "agreement_between_methods": ["The barrier for hopping spans 0.066 eV among these 3 methods, or 24% of their mean size.", "The adsorption energy spans 0.743 eV among these 3 methods, or 21% of their mean size.", "They agree on the sign of each energy that more than one of them gives."], "second_code": "r²SCAN+rVV10 single points in VASP, on our DFT code's structures in that functional, at 600 eV and with its own PAW datasets, put the barrier for hopping in the easiest direction at 0.310 eV. That is -0.001 eV (-0%) from our DFT code's, and VASP's largest force on a free atom is 0.05 eV/Å.", "rates_per_second": {"about": "At 25, 100, 250 and 400 °C, for crossing one copy of that saddle from the site that its barrier counts from, by transition-state theory with no tunnelling or recrossing. Every method takes r²SCAN+rVV10's prefactors, which treat the adatom alone, on a held slab, as a quantum harmonic oscillator. The prefactors haven't been checked against measurements, and an error of 0.1 eV in a barrier changes a rate 49-fold at 25 °C and 5.6-fold at 400 °C.", "hopping, in the easiest direction": {"prefactor": "3.0e12, 3.0e12, 3.0e12, 3.0e12 (from vibrations of 1.7, 1.8 and 4.2 THz at the site, and 1.0 and 4.6 THz across the saddle)", "r²SCAN+rVV10": "1.7e7, 1.9e8, 3.0e9, 1.4e10", "rev-vdW-DF2": "1.1e8, 8.5e8, 8.8e9, 3.2e10", "RPBE": "2.2e8, 1.5e9, 1.3e10, 4.4e10", "fastest_over_slowest": "13, 7.8, 4.3, 3.1"}, "hopping, in any other direction": {"prefactor": "1.4e12, 1.4e12, 1.4e12, 1.4e12 (from vibrations of 1.7, 1.8 and 4.2 THz at the site, and 2.4 and 3.9 THz across the saddle)", "r²SCAN+rVV10": "5.6e2, 4.4e4, 6.2e6, 9.7e7", "rev-vdW-DF2": "4.6e3, 2.3e5, 2.1e7, 2.5e8", "RPBE": "2.8e4, 9.8e5, 5.7e7, 5.4e8", "fastest_over_slowest": "49, 22, 9.2, 5.6"}}, "routes_in_r²SCAN+rVV10": {"barrier for hopping, in the easiest direction": "The route runs along [001]. On the corrected potential the route has 1 move, of 2.9 Å, and advances by (-2.9, 0.0) Å.", "barrier for hopping, in any other direction": "The route runs across [001]. On the corrected potential the route has 1 move, of 4.0 Å, and advances by (0.0, -4.0) Å."}, "sites_and_saddles_in_r²SCAN+rVV10": {"lowest site": {"nearest_neighbours_A": "2 Ni at 2.58, 2 Al at 2.95", "height_over_the_clean_slab's_outermost_atom_A": 2.04, "most_displaced_atom_of_the_slab": "Ni, by 0.08 Å", "adatom's_Bader_charge_e": 0.19, "adatom's_Hirshfeld_moment_muB": 0.0, "change_in_the_work_function_eV": -0.12, "atoms_around_the_adatom_A": "Sn 0.00 0.00 0.00; Ni 1.42 0.00 -2.16; Ni -1.42 0.00 -2.16; Al 0.00 2.09 -2.08; Al 0.00 -2.09 -2.08; Al 2.84 2.02 -2.04; Al 2.84 -2.02 -2.04; Al -2.84 2.02 -2.04; Al -2.84 -2.02 -2.04; Al 0.00 0.00 -4.12"}, "saddle of the hop in the easiest direction": {"energy_over_the_lowest_site_eV": 0.311, "nearest_neighbours_A": "1 Ni at 2.41", "height_over_the_clean_slab's_outermost_atom_A": 2.15, "most_displaced_atom_of_the_slab": "Ni, by 0.08 Å", "adatom's_Bader_charge_e": 0.25, "adatom's_Hirshfeld_moment_muB": 0.0, "change_in_the_work_function_eV": -0.23, "adatom's_rough_share_of_the_motion_along_the_path": 0.97, "atoms_around_the_adatom_A": "Sn 0.00 0.00 0.00; Ni 0.00 -0.48 -2.37; Al -1.42 1.65 -2.16; Al 1.42 1.65 -2.16; Al -1.42 -2.47 -2.15; Al 1.42 -2.47 -2.15; Ni -2.81 -0.41 -2.30; Ni 2.81 -0.41 -2.30"}, "saddle of the hop in another direction": {"energy_over_the_lowest_site_eV": 0.556, "nearest_neighbours_A": "1 Al at 2.70, 1 Al at 2.71, 2 Ni at 2.94", "height_over_the_clean_slab's_outermost_atom_A": 2.09, "most_displaced_atom_of_the_slab": "Al, by 0.18 Å", "adatom's_Bader_charge_e": -0.09, "adatom's_Hirshfeld_moment_muB": 0.0, "change_in_the_work_function_eV": -0.18, "adatom's_rough_share_of_the_motion_along_the_path": 0.96, "atoms_around_the_adatom_A": "Sn 0.00 0.00 0.00; Al -1.55 0.00 -2.22; Al 1.56 0.00 -2.21; Ni 0.00 -1.96 -2.19; Ni 0.00 1.96 -2.19; Ni 0.00 0.00 -4.21; Ni -2.90 -2.04 -2.28; Ni -2.91 2.04 -2.28; Ni 2.91 -2.04 -2.28; Ni 2.91 2.04 -2.28"}}, "clean_surface": {"work_function_eV": {"r²SCAN+rVV10": 4.87, "rev-vdW-DF2": 4.87, "RPBE": 4.61}, "top_layer's_d_band_centre_from_the_Fermi_level_eV": {"r²SCAN+rVV10": {"Ni": -1.64}}}, "free_atom": {"moment_muB": {"r²SCAN+rVV10": 2.0, "rev-vdW-DF2": 2.0, "RPBE": 2.0}, "has_fractional_occupations_in": ["rev-vdW-DF2"]}, "run_times": ["r²SCAN+rVV10 relaxation of a clean slab in our DFT code (64 atoms): 407 s on 16 vCPUs (AMD EPYC).", "search for sites and paths on the learned potential PET-OMat-S v1.0.0 (65 atoms): 63 s on 8 vCPUs (AMD EPYC).", "r²SCAN+rVV10 single points that steer the search in our DFT code, 3 runs (65 atoms): 10 to 16 s each on one H100.", "search for sites and paths on the learned potential PET-OMat-S v1.0.0, corrected to the DFT points so far, 3 runs (65 atoms): 62 to 104 s each on 8 vCPUs (AMD EPYC, Intel Xeon).", "r²SCAN+rVV10 points that settle a minimum, and its search for lower states, in our DFT code (65 atoms): 41 s on one H100.", "r²SCAN+rVV10 points that settle a saddle, and its search for lower states, in our DFT code, 2 runs (65 atoms): 36 to 47 s each on one H100.", "r²SCAN+rVV10 single point of a clean slab, with the search for lower states, in our DFT code (64 atoms): 502 s on 16 vCPUs (AMD EPYC).", "r²SCAN+rVV10 states of a free atom in our DFT code (1 atoms): 259 s on 8 vCPUs (AMD EPYC).", "r²SCAN+rVV10 single points for the adatom's vibrations in our DFT code, 3 runs (65 atoms): 20 to 30 s each on one H100.", "rev-vdW-DF2 relaxation of a clean slab in our DFT code, 2 runs (64 atoms): 36 to 160 s each on 16 vCPUs (AMD EPYC).", "rev-vdW-DF2 single point of a clean slab, with the search for lower states, in our DFT code (64 atoms): 246 s on 16 vCPUs (Intel Xeon).", "rev-vdW-DF2 states of a free atom in our DFT code (1 atoms): 54 s on 8 vCPUs (AMD EPYC).", "rev-vdW-DF2 points that settle a minimum, and its search for lower states, in our DFT code (65 atoms): 23 s on one H100.", "rev-vdW-DF2 points that settle a saddle, and its search for lower states, in our DFT code, 2 runs (65 atoms): 26 to 30 s each on one H100.", "RPBE relaxation of a clean slab in our DFT code, 2 runs (64 atoms): 27 to 177 s each on 16 vCPUs (AMD EPYC).", "RPBE single point of a clean slab, with the search for lower states, in our DFT code (64 atoms): 148 s on 16 vCPUs (AMD EPYC).", "RPBE states of a free atom in our DFT code (1 atoms): 39 s on 8 vCPUs (AMD EPYC).", "RPBE points that settle a minimum, and its search for lower states, in our DFT code (65 atoms): 32 s on one H100.", "RPBE points that settle a saddle, and its search for lower states, in our DFT code, 2 runs (65 atoms): 23 to 33 s each on one H100."]}